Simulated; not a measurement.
{"material": "amorphous SiO₂/largely crystalline HfO₂ with an oxide layer of 75% Zr and 25% Nb", "family": "dipole layers between amorphous silica and largely crystalline hafnia", "design": {"dopant": "Nb", "codopant": "Zr", "share": 75}, "added_cations_1e14_per_cm2": {"Nb": 1.81, "Zr": 5.44}, "method": "Learned potentials made this structure. NEP89 quenched the two films, and PET-MAD relaxed them, and then, with every mass set to 25 u, melted the middle of the stack at 5000 K, held it at 3200 K for 4.5 ps, cooled it to 1400 K in 9 ps and then to 100 K, and relaxed it. r²SCAN at 500 eV (PAW, Γ point, dipole correction) then relaxed it for up to 12 steps, towards 0.12 eV/Å. Atoms tagged 0 stayed where the potentials put them, and those tagged 2 moved as one body. The undoped stacks' and crystalline oxides' values were calculated beforehand in the DFT code, with the same PAW files. A threshold shift is the vacuum step of a blank, which is the same stack with a layer of HfO₂, less this stack's.", "check_against_measurements": "This method missed its check: for six elements, differences between mean shifts were 0.32 V off, where 0.25 was allowed and predicting no change gives 0.44. That supports a large change's direction, and not its size. The other quantities are unchecked. No measured shift was compared for Nb. No measured shift was compared for Zr.", "limits": "There is no silicon channel, gate metal or fixed charge, and the layer was put at the interface by hand. The potentials have no explicit long-range electrostatics. PET-MAD's energies favour large dipoles more than r²SCAN's do, so it probably exaggerates differences between layers. The slab's free faces can set its gap. The melt's height is fixed by an assumed volume for each oxide, which the added thickness mostly repeats.", "note": "This is one small glass. Its step scatters from glass to glass by 0.6 to 1.2 V, depending on the layer, so only the mean of many is a prediction. A state's shares are as the DFT code divides it among the atoms, and another division would give other shares.", "zero_of_the_shifts": "The blank only adds HfO₂ to HfO₂, which should shift nothing, yet its vacuum step lies 0.26 ± 0.05 V from that of the stack with no layer, for an unknown cause. So the zero of these shifts is unsure by about that much, and those from the blank were mostly more negative than the measured ones. This layer's mean shift is negative from the blank and positive from the stack with no layer, so the calculation doesn't show which way it moves a threshold.", "threshold_shift_of_all_cells_V": {"mean": -0.087, "standard_error": 0.065, "cells": 128, "mean_from_the_stack_with_no_layer": 0.178}, "r2SCAN": {"vacuum_step_hafnia_less_silica_eV": -1.666, "slab_gap_eV": 3.84, "highest_filled_state_shares": {"O": 0.96, "Si": 0.0, "Hf": 0.04, "Zr": 0.0, "Nb": 0.0}, "lowest_empty_state_shares": {"O": 0.33, "Si": 0.0, "Hf": 0.09, "Zr": 0.11, "Nb": 0.47}, "threshold_shift_V": 0.899, "largest_force_left_eV_per_angstrom": 0.075, "dopants": {"Nb": {"effective_coordination_number": 4.36, "oxygen_bond_angstrom": 1.914, "share_of_its_oxygens_on_Si": 0.2, "share_of_its_oxygens_on_Hf": 0.5}, "Zr": {"effective_coordination_number": 4.8, "oxygen_bond_angstrom": 2.047, "share_of_its_oxygens_on_Si": 0.3, "share_of_its_oxygens_on_Hf": 0.63}}, "Si_O_Si_bridges": 43, "oxygens_on_one_Si": 10, "O_O_bonds": 0}, "structure_from_the_learned_potentials": {"cell_angstrom": [10.5, 10.5, 30.0], "elements": "O Si Si O O Si Si O O Si O O O O O O Si Si O O O O O Si O O O O O Si O O Si Si Si O O O O O Si O Si O O Si O Si O O O O O O Si Si Si O Si O Si O O O O O Si Si Si O O O O O Hf O O O O O Hf O Hf O Hf O O O O Hf O O O O O Hf O Hf Hf O Hf O O Hf Hf O O O O Hf O O Hf O O Hf Hf O Hf Hf O Hf Hf O O O Hf O O O O Hf O Hf O O Hf Hf O O O O O O Zr Nb O O O O Zr O O O Zr O O O Nb O O O O Zr O Zr O O Zr", "tags": "1000100101101101111100110000111110100111001011001001100111001011001001112222122121212212112222211222212112121122122112121111112121122112221111111111111111111111111111111", "positions_angstrom": [[0.988, 3.753, 10.81], [0.858, 0.258, 6.795], [0.683, 7.931, 6.447], [0.767, 7.976, 8.077], [8.282, 1.426, 13.089], [5.648, 7.048, 6.702], [1.409, 3.101, 6.86], [4.708, 5.52, 12.608], [6.904, 7.275, 5.649], [3.129, 0.731, 11.69], [2.1, 8.742, 10.169], [8.52, 2.298, 8.322], [4.131, 10.161, 11.002], [6.306, 0.038, 12.261], [2.857, 6.079, 8.167], [3.096, 7.594, 12.465], [1.244, 3.812, 14.113], [6.969, 1.523, 12.135], [8.497, 7.892, 11.272], [2.039, 6.18, 10.593], [10.346, 3.455, 6.602], [1.143, 9.414, 5.913], [10.465, 3.698, 13.121], [9.805, 8.774, 11.567], [4.306, 6.373, 6.046], [8.108, 4.556, 7.101], [7.948, 8.412, 7.734], [8.141, 2.042, 5.849], [9.933, 0.582, 14.976], [7.877, 2.758, 9.735], [9.594, 5.561, 11.57], [0.302, 8.549, 16.999], [5.448, 6.48, 11.524], [8.178, 8.204, 6.113], [5.603, 9.536, 11.19], [1.36, 10.481, 8.318], [1.685, 6.778, 5.919], [2.345, 1.52, 10.502], [6.34, 9.429, 9.737], [2.003, 2.39, 14.165], [8.206, 0.493, 6.403], [6.148, 6.028, 7.85], [8.745, 0.114, 13.9], [6.993, 0.261, 7.498], [6.665, 4.778, 16.859], [1.967, 7.616, 11.324], [1.627, 2.932, 8.447], [8.802, 3.104, 6.926], [10.141, 9.501, 10.143], [5.395, 8.51, 7.431], [6.852, 3.969, 9.352], [8.995, 3.196, 10.817], [4.631, 6.352, 10.124], [9.749, 0.4, 6.917], [2.838, 5.842, 6.573], [2.112, 3.008, 9.955], [8.365, 6.338, 10.885], [6.933, 5.854, 11.423], [6.639, 9.308, 8.166], [1.596, 1.596, 6.227], [10.126, 4.042, 11.582], [2.412, 4.269, 6.287], [5.617, 8.058, 11.849], [7.135, 1.574, 10.509], [9.667, 7.594, 5.924], [8.064, 9.692, 5.408], [3.254, 5.64, 9.674], [0.899, 9.18, 9.168], [7.376, 5.182, 8.418], [8.418, 6.068, 9.283], [7.576, 9.853, 14.687], [3.393, 4.031, 9.954], [4.553, 6.526, 22.781], [4.223, 8.275, 24.592], [3.074, 10.025, 24.166], [7.032, 4.776, 24.545], [8.187, 4.461, 19.989], [9.476, 8.278, 24.589], [7.074, 10.029, 22.586], [0.445, 0.41, 18.594], [0.41, 1.276, 23.059], [1.187, 1.619, 16.529], [5.667, 4.775, 23.067], [6.114, 8.25, 20.824], [3.077, 3.025, 24.163], [1.779, 4.781, 24.542], [4.426, 7.993, 17.197], [7.08, 6.52, 22.584], [2.86, 6.051, 16.232], [7.051, 10.099, 20.379], [4.55, 3.026, 22.772], [4.549, 10.028, 22.781], [9.802, 6.529, 22.776], [1.778, 1.276, 24.532], [9.475, 4.781, 24.592], [10.357, 10.155, 20.329], [4.959, 3.521, 15.182], [8.33, 6.526, 24.169], [5.665, 1.278, 23.07], [9.473, 1.271, 24.587], [8.329, 3.027, 24.174], [3.421, 7.695, 20.582], [1.825, 3.03, 22.579], [1.422, 3.231, 20.417], [4.391, 3.689, 19.577], [7.08, 3.026, 22.587], [2.911, 9.546, 18.583], [9.801, 3.03, 22.783], [0.554, 1.439, 20.993], [9.814, 1.204, 17.054], [9.795, 10.026, 22.771], [7.034, 8.275, 24.537], [4.948, 6.03, 16.868], [1.825, 10.023, 22.578], [1.829, 6.525, 22.579], [7.366, 2.724, 20.523], [6.847, 6.281, 20.4], [4.219, 1.28, 24.591], [2.53, 0.872, 17.873], [3.077, 6.525, 24.167], [3.051, 2.168, 19.55], [4.571, 8.402, 19.185], [1.816, 6.626, 20.475], [2.949, 4.757, 20.378], [8.51, 1.083, 20.342], [8.742, 9.116, 19.675], [0.416, 4.78, 23.064], [0.503, 4.925, 20.984], [1.782, 8.278, 24.536], [6.25, 2.905, 18.792], [0.574, 8.317, 20.867], [8.328, 10.025, 24.168], [7.031, 1.28, 24.546], [9.045, 8.036, 17.801], [6.006, 9.865, 18.675], [4.222, 4.771, 24.586], [0.414, 8.279, 23.061], [5.663, 8.277, 23.067], [5.436, 6.456, 18.941], [5.927, 1.269, 20.946], [0.961, 3.685, 18.533], [6.814, 1.456, 16.271], [5.786, 4.559, 20.926], [2.156, 0.028, 12.785], [4.565, 3.56, 13.235], [5.664, 2.769, 16.783], [1.76, 6.753, 18.45], [3.938, 1.91, 12.427], [9.811, 5.963, 17.274], [8.546, 10.117, 17.305], [6.773, 9.774, 16.511], [9.557, 9.731, 12.821], [8.969, 2.887, 17.535], [2.485, 4.826, 13.66], [8.366, 4.728, 17.951], [6.305, 2.906, 12.623], [4.908, 6.721, 14.911], [2.664, 10.177, 16.07], [3.241, 6.63, 14.125], [8.168, 6.671, 19.035], [4.277, 1.618, 17.183], [0.528, 7.825, 12.014], [2.142, 7.975, 14.799], [1.546, 0.528, 14.631], [0.698, 4.308, 15.52], [1.2, 5.12, 17.242], [7.365, 7.9, 16.751], [4.174, 4.315, 17.734], [2.251, 8.224, 16.846]]}, "structure_after_r2SCAN": {"cell_angstrom": [10.5, 10.5, 30.0], "elements": "O Si Si O O Si Si O O Si O O O O O O Si Si O O O O O Si O O O O O Si O O Si Si Si O O O O O Si O Si O O Si O Si O O O O O O Si Si Si O Si O Si O O O O O Si Si Si O O O O O Hf O O O O O Hf O Hf O Hf O O O O Hf O O O O O Hf O Hf Hf O Hf O O Hf Hf O O O O Hf O O Hf O O Hf Hf O Hf Hf O Hf Hf O O O Hf O O O O Hf O Hf O O Hf Hf O O O O O O Zr Nb O O O O Zr O O O Zr O O O Nb O O O O Zr O Zr O O Zr", "tags": "1000100101101101111100110000111110100111001011001001100111001011001001112222122121212212112222211222212112121122122112121111112121122112221111111111111111111111111111111", "positions_angstrom": [[0.996, 3.755, 10.825], [0.858, 0.258, 6.795], [0.683, 7.931, 6.447], [0.767, 7.976, 8.077], [8.282, 1.438, 13.105], [5.648, 7.048, 6.702], [1.409, 3.101, 6.86], [4.709, 5.56, 12.671], [6.904, 7.275, 5.649], [3.101, 0.774, 11.741], [2.101, 8.747, 10.175], [8.52, 2.298, 8.322], [4.108, 10.181, 11.094], [6.319, 0.042, 12.269], [2.857, 6.079, 8.167], [3.073, 7.617, 12.495], [1.211, 3.897, 14.182], [6.964, 1.534, 12.156], [8.49, 7.89, 11.264], [2.043, 6.193, 10.609], [10.346, 3.455, 6.602], [1.143, 9.414, 5.913], [10.472, 3.717, 13.146], [9.787, 8.781, 11.58], [4.306, 6.373, 6.046], [8.108, 4.556, 7.101], [7.948, 8.412, 7.734], [8.141, 2.042, 5.849], [9.898, 0.602, 15.016], [7.885, 2.765, 9.741], [9.588, 5.556, 11.58], [0.221, 8.59, 17.082], [5.444, 6.489, 11.551], [8.178, 8.204, 6.113], [5.586, 9.548, 11.205], [1.36, 10.481, 8.318], [1.685, 6.778, 5.919], [2.357, 1.529, 10.507], [6.301, 9.445, 9.736], [2.011, 2.493, 14.28], [8.206, 0.493, 6.403], [6.148, 6.028, 7.85], [8.72, 0.124, 13.933], [6.993, 0.261, 7.498], [6.565, 4.842, 16.995], [1.959, 7.631, 11.338], [1.627, 2.932, 8.447], [8.802, 3.104, 6.926], [10.147, 9.51, 10.159], [5.395, 8.51, 7.431], [6.852, 3.969, 9.352], [9.007, 3.193, 10.824], [4.632, 6.35, 10.149], [9.749, 0.4, 6.917], [2.838, 5.842, 6.573], [2.112, 3.014, 9.956], [8.36, 6.333, 10.892], [6.927, 5.855, 11.442], [6.639, 9.308, 8.166], [1.596, 1.596, 6.227], [10.133, 4.042, 11.598], [2.412, 4.269, 6.287], [5.606, 8.069, 11.864], [7.121, 1.606, 10.532], [9.667, 7.594, 5.924], [8.064, 9.692, 5.408], [3.251, 5.651, 9.681], [0.899, 9.18, 9.168], [7.376, 5.182, 8.418], [8.414, 6.061, 9.291], [7.532, 9.929, 14.762], [3.39, 4.042, 9.956], [4.416, 6.61, 22.886], [4.086, 8.36, 24.696], [2.938, 10.11, 24.27], [6.895, 4.86, 24.65], [8.038, 4.529, 20.079], [9.339, 8.363, 24.694], [6.938, 10.114, 22.691], [0.328, 0.5, 18.683], [0.274, 1.36, 23.164], [1.093, 1.707, 16.604], [5.531, 4.859, 23.172], [5.991, 8.335, 20.932], [2.941, 3.11, 24.268], [1.643, 4.866, 24.646], [4.331, 8.072, 17.28], [6.944, 6.604, 22.689], [2.781, 6.145, 16.291], [6.931, 10.172, 20.476], [4.414, 3.11, 22.877], [4.412, 10.113, 22.886], [9.665, 6.614, 22.881], [1.641, 1.36, 24.636], [9.338, 4.866, 24.697], [10.241, 10.254, 20.428], [4.904, 3.617, 15.249], [8.194, 6.61, 24.274], [5.529, 1.362, 23.175], [9.336, 1.356, 24.692], [8.192, 3.111, 24.279], [3.314, 7.79, 20.682], [1.688, 3.114, 22.684], [1.294, 3.323, 20.51], [4.26, 3.777, 19.656], [6.944, 3.111, 22.692], [2.818, 9.631, 18.656], [9.664, 3.114, 22.888], [0.425, 1.536, 21.095], [9.726, 1.262, 17.112], [9.658, 10.11, 22.876], [6.897, 8.36, 24.642], [4.868, 6.119, 16.945], [1.688, 10.107, 22.683], [1.693, 6.61, 22.684], [7.222, 2.796, 20.634], [6.729, 6.353, 20.487], [4.083, 1.365, 24.696], [2.413, 0.964, 17.967], [2.94, 6.609, 24.272], [2.912, 2.259, 19.645], [4.463, 8.487, 19.273], [1.713, 6.714, 20.568], [2.826, 4.841, 20.486], [8.382, 1.166, 20.475], [8.633, 9.222, 19.756], [0.279, 4.864, 23.169], [0.37, 5.006, 21.088], [1.645, 8.362, 24.641], [6.111, 2.974, 18.894], [0.452, 8.399, 20.961], [8.192, 10.11, 24.272], [6.894, 1.364, 24.651], [8.949, 8.109, 17.899], [5.916, 9.932, 18.759], [4.085, 4.856, 24.691], [0.278, 8.364, 23.166], [5.526, 8.362, 23.172], [5.334, 6.55, 19.033], [5.795, 1.345, 21.042], [0.835, 3.789, 18.622], [6.657, 1.495, 16.382], [5.655, 4.632, 21.024], [2.096, 0.115, 12.841], [4.555, 3.604, 13.29], [5.561, 2.86, 16.878], [1.69, 6.821, 18.537], [3.883, 1.966, 12.486], [9.722, 6.026, 17.373], [8.465, 10.177, 17.377], [6.691, 9.828, 16.572], [9.494, 9.704, 12.856], [8.856, 2.931, 17.606], [2.422, 4.937, 13.724], [8.294, 4.788, 18.056], [6.275, 2.896, 12.687], [4.864, 6.784, 14.988], [2.594, 10.274, 16.163], [3.201, 6.718, 14.193], [8.07, 6.75, 19.14], [4.127, 1.771, 17.281], [0.518, 7.84, 12.025], [2.146, 8.095, 14.854], [1.517, 0.626, 14.699], [0.626, 4.393, 15.576], [1.116, 5.206, 17.312], [7.28, 7.959, 16.842], [4.059, 4.423, 17.824], [2.172, 8.312, 16.917]]}, "run_times": ["melt and quench of 2 cells with the learned potential PET-MAD, 64 runs (169 atoms): 2,537 to 5,374 s each on 4 vCPUs (AMD EPYC, Intel Xeon).", "r²SCAN relaxation, 128 runs (169 atoms): 93 to 1,081 s each on 16 vCPUs (AMD EPYC, Intel Xeon).", "HSE06 single point, 4 runs (169 atoms): 486 to 819 s each on 16 vCPUs (AMD EPYC, Intel Xeon)."]}